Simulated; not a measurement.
{"fragment": "Al(Me-amd)Cl", "formula": "AlC4H9N2Cl", "abbreviations": {"Me-amd": "N,N'-dimethylacetamidinate, C4H9N2"}, "face": "Al₃Sc(111)", "about": "Part of a network of reactions for the thermal atomic layer deposition of Al3Sc on itself. The slab was cut from the crystal at rev-vdW-DF2's lattice (a = 4.094 Å), and is 7.3 Å thick, with its lowest 50% of atoms held and Al and Sc outermost. In rev-vdW-DF2 it had the lowest surface energy of 9 endings of 5 low-index faces that aren't polar, each in its smallest cell, at chemical potentials midway between those of the film's equilibria with its two neighbouring solids. In rev-vdW-DF2's tests of this slab with Cl, CO and an adatom, a finer k-mesh than the energies' moved an energy of adsorption by up to 0.03 eV (2.3%), a wider cell (where the site was the same) by 0.04 eV (2.8%), and more held layers by 0.11 eV (7.6%), where the percentages are of those energies' mean size.", "method": "Plane-wave PAW DFT. rev-vdW-DF2 made the structures and vibrations, from starts that learned potentials proposed, and r²SCAN+rVV10, optB88-vdW and RPBE are single points on those structures. optB88-vdW is close kin to rev-vdW-DF2, so their agreement shows little, and RPBE has no dispersion, so it binds large fragments too weakly. A star marks what is adsorbed. Each fragment is alone in its cell on a clean face, where a film that grows is crowded and rough. Energies are electronic, with no zero-point energy unless they say so. The slab is Al48Sc16, with its lowest 32 atoms held, in a cell of 1.16 nm² by 27.5 Å, with a dipole correction. Its k-mesh is 2×2 shifted for structures and 3×3 shifted for energies, which are extrapolated from a Gaussian smearing of 0.2 eV. Each energy had a search for lower electronic states. rev-vdW-DF2's also tested for a magnet, and the other methods have spin only where it found one. Free molecules and solids were relaxed in rev-vdW-DF2 too, in cells and meshes of their own, and each method has one cutoff for them and the slab. Atoms count as bonded within 1.22 times the sum of their covalent radii plus 0.1 Å, and hollows of different stacking aren't told apart. Wavenumbers are with the slab held still, so by the reduced mass the stretch of a bond to one of its atoms is too low, by up to about half where that atom is much the lighter.", "search": "The learned potential PET-MAD relaxed 112 starts, which were made by docking it at random sites. It then tried 96 changes to the lowest. Another learned potential relaxed 144 more starts. DFT relaxed 5 of the proposed structures.", "known_errors": ["Against 9 binding energies of H, O and small molecules on Ru, Rh and Ir, derived from measurements, the mean absolute error was 0.33 eV (29% of the mean size) in rev-vdW-DF2, 0.49 (43%) in r²SCAN+rVV10, 0.33 (29%) in optB88-vdW and 0.29 (25%) in RPBE. In rev-vdW-DF2, all of them were too strong. RPBE's error is mostly that of NH₃ and two alkanes, which it binds too weakly or not at all. In rev-vdW-DF2, 7 differences between them of over 0.2 eV (0.61 on average) were 25% off, and 100% had the right sign. So rev-vdW-DF2 missed our pass mark (0.2 eV and 25%, with differences under 50% off and 85% right in sign). Trends between faces are barely tested. No measured case had a halogen, a precursor or a large ligand, or was on Mo or a compound.", "In all 26 whole reactions that were checked against tabulated enthalpies (of metal halides, carbonyls and RuO₄), all four methods put the way from the gaseous precursor to the film too far uphill, by a mean 1.6 to 1.9 eV a molecule (47% to 57% of the mean size). Their spread doesn't show this error, and how it's shared among the steps is unknown.", "A random 75 early fragments were searched again, about three times as hard and from another seed. In rev-vdW-DF2 that found a state over 0.1 eV lower (3% of a mean formation energy) in 6 of them, by at most 0.8 eV. The larger ones among them had had about 50 to 65 starts on PET-MAD, where later ones have 112."], "first_starts_that_became_something_else_on_PET-MAD": {"Al(Me-amd)* + Cl*": 7}, "formation_energy_eV": {"reaction": "Al(solid) + 4 CH4(g) + 2 NH3(g) + HCl(g) → Al(Me-amd)Cl* + 7 H2(g)", "rev-vdW-DF2": 0.91, "r²SCAN+rVV10": 1.37, "optB88-vdW": 0.57, "RPBE": 2.88, "range": "2.31 eV, 161% of their mean size (0.80 eV without RPBE)", "signs": "agree"}, "in_rev-vdW-DF2": {"bonded": "Al to 2 Al and 1 Sc; Cl to 1 Sc", "bonds_to_the_slab_Å": {"Al1–Al(s)": [2.72, 2.81], "Al1–Sc(s)": [2.99], "Cl17–Sc(s)": [2.69]}, "own_bonds_Å": {"Al1–N6": 1.93, "C2–N6": 1.45, "Al1–C7": 2.34, "N6–C7": 1.34, "C7–C8": 1.49, "Al1–N12": 1.93, "C7–N12": 1.34, "N12–C13": 1.45, "Al1–Cl17": 2.24}, "bader_charge_e": -0.25, "bader_charges_e": {"Al1": 1.47, "C2": 0.36, "N6": -1.36, "C7": 0.97, "C8": 0.01, "N12": -1.36, "C13": 0.37, "Cl17": -0.84}, "work_function_eV": {"clean": 4.43, "with_it": 3.63}, "d_band_centre_of_the_bonded_atoms_when_clean_eV": 1.95, "largest_move_of_a_slab_atom_Å": 0.21, "wavenumbers_cm-1": "31 38 50 60 64 76 85 104 114 128 139 155 207 215 257 286 332 361 490 554 581 584 797 937 1004 1063 1078 1097 1124 1139 1250 1345 1374 1398 1410 1423 1435 1437 1443 1446 1490 1504 2852 2878 2931 2939 2943 3005 3013 3015 3054", "poses_and_their_eV_above_it_on_the_structures_mesh": [["Al to 2 Al and 1 Sc; Cl to 1 Sc", 0.0], ["Al to 2 Al and 1 Sc; Cl to 1 Sc", 0.06], ["Al to 2 Al and 1 Sc; N to 1 Sc", 0.12]], "structure_Å": "Al1 0.00 0.00 2.17; C2 -2.76 -1.02 3.42; H3 -3.05 -1.19 4.47; H4 -3.62 -0.53 2.91; H5 -2.62 -2.01 2.95; N6 -1.54 -0.26 3.30; C7 -1.39 0.98 3.78; C8 -2.44 1.74 4.52; H9 -3.05 1.07 5.14; H10 -2.00 2.53 5.15; H11 -3.11 2.22 3.79; N12 -0.21 1.48 3.40; C13 0.22 2.84 3.65; H14 0.28 3.06 4.73; H15 1.22 2.97 3.22; H16 -0.44 3.59 3.18; Cl17 1.80 -1.22 2.70; Sc(s) 1.74 -1.11 0.01; Al(s) -1.17 -1.16 -0.11; Al(s) 0.33 1.45 -0.11"}, "run_times": ["a search for a fragment's poses with the learned potential PET-MAD (81 atoms): 714 s on 16 vCPUs (AMD EPYC).", "relaxations with a learned potential, and not DFT (81 atoms): 26 s on one shared H100.", "rev-vdW-DF2 relaxation of a slab, 6 runs (64 to 81 atoms): 17 to 362 s each on 16 vCPUs (AMD EPYC).", "rev-vdW-DF2 single point on a slab, with a search for lower electronic states, 3 runs (64 to 81 atoms): 16 to 227 s each on 16 vCPUs (AMD EPYC).", "r²SCAN+rVV10 single point on a slab, with a search for lower electronic states, 2 runs (64 to 81 atoms): 87 to 154 s each on 16 vCPUs (AMD EPYC).", "optB88-vdW single point on a slab, with a search for lower electronic states, 2 runs (64 to 81 atoms): 23 to 42 s each on 16 vCPUs (AMD EPYC).", "RPBE single point on a slab, with a search for lower electronic states, 2 runs (64 to 81 atoms): 19 to 29 s each on 16 vCPUs (AMD EPYC).", "rev-vdW-DF2 force constants of an adsorbate by finite differences in the DFT code, 3 runs (81 atoms): 296 to 422 s each on 16 vCPUs (AMD EPYC)."]}